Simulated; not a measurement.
{"formula": "YPd7Cu5", "space_group": "Imm2", "property": "electric field gradients and quadrupole couplings", "method": {"name": "r²SCAN", "program": "our DFT code", "known_error": "In our tests on 74 crystals, 83 quadrupole couplings of various elements lay typically 10% from the measured ones, and within 25% four times in five, though small ones can be far off."}, "notes": ["The gradients are for atoms at rest. Vzz is the tensor's principal value of largest size. A coupling is the size of eQVzz/h, for the isotope's tabulated quadrupole moment Q (Stone, IAEA, INDC(NDS)-0833, 2021). A site's number counts its element's sites in the structure's order."], "caution": "Some of these results are doubtful; see the notes after them.", "structure": {"cell": {"a": 4.96, "b": 8.661, "c": 8.813}, "sites": [["Y", "2a", 0, 0, 0], ["Pd", "2a", 0, 0, 0.3452], ["Pd", "2a", 0, 0, 0.6517], ["Pd", "2b", 0, 0.5, 0.7223], ["Pd", "4d", 0, 0.2967, 0.4915], ["Pd", "4d", 0, 0.3436, 0.9981], ["Cu", "2b", 0, 0.5, 0.2639], ["Cu", "8e", 0.2494, 0.2535, 0.2453]], "relaxed_in": "r²SCAN", "starting_structure": "a calculated one from the Alexandria database"}, "values": {"sites": {"Y": {"Vzz_1e21_V_per_m2": 1.55, "asymmetry": 0.16}, "Pd1": {"Vzz_1e21_V_per_m2": 2.59, "asymmetry": 0.09, "isotope": "105Pd", "quadrupole_coupling_size_MHz": 41.3, "highest_NQR_line_MHz": 12.4}, "Pd2": {"Vzz_1e21_V_per_m2": 2.03, "asymmetry": 0.89, "isotope": "105Pd", "quadrupole_coupling_size_MHz": 32.4, "highest_NQR_line_MHz": 8.73}, "Pd3": {"Vzz_1e21_V_per_m2": -0.94, "asymmetry": 0.78, "isotope": "105Pd", "quadrupole_coupling_size_MHz": 15.0, "highest_NQR_line_MHz": 4.11}, "Pd4": {"Vzz_1e21_V_per_m2": -2.97, "asymmetry": 0.02, "isotope": "105Pd", "quadrupole_coupling_size_MHz": 47.3, "highest_NQR_line_MHz": 14.2}, "Pd5": {"Vzz_1e21_V_per_m2": 3.09, "asymmetry": 0.07, "isotope": "105Pd", "quadrupole_coupling_size_MHz": 49.3, "highest_NQR_line_MHz": 14.8}, "Cu1": {"Vzz_1e21_V_per_m2": -1.01, "asymmetry": 0.31, "Vzz_axis": "along b", "isotope": "63Cu", "quadrupole_coupling_size_MHz": 5.39, "highest_NQR_line_MHz": 2.74}, "Cu2": {"Vzz_1e21_V_per_m2": 1.57, "asymmetry": 0.41, "Vzz_axis": "at 51° to its shortest bond (to Cu)", "isotope": "63Cu", "quadrupole_coupling_size_MHz": 8.36, "highest_NQR_line_MHz": 4.3}}}, "ground_state": {"method": "r²SCAN", "program": "our DFT code", "energy_above_hull_meV_per_atom": 14, "magnetic_order": "none"}, "notes_on_the_results": {"notes": ["By Löwdin's projections, Cu1's d orbitals hold 9.78 electrons, and dxy + dx²−y² − (dxz + dyz)/2 − dz² is +0.01, with z along the axis of Vzz; Cu2's d orbitals hold 9.76 electrons, and dxy + dx²−y² − (dxz + dyz)/2 − dz² is −0.01, with z along the axis of Vzz. These counts move charge from anions to cations, so they compare only between sites with like neighbours, and to about 0.03 electron. A positive imbalance makes Vzz more positive, but uneven p orbitals, which aren't counted, often outweigh it.", "The gradient at Pd1, Pd2, Pd3, Pd4 and Pd5 is what is left of large parts that cancel. In our repeats of gradients over 0.3 × 10²¹ V/m² that passed our other checks, our DFT code's and VASP's sizes differed by over a quarter at 3 of 36 sites of Pd and 12 of 55 of Pt.", "At Y, Pd1, Pd2, Pd3, Pd4 and Pd5, a coarser mesh of k-points may change the gradient by up to a quarter, or by 0.04 × 10²¹ V/m² where it is small.", "Where the asymmetry is near 1, Vzz's sign and axis say little."]}, "run_times": {"this_property": ["Our DFT code, r²SCAN single point with electric field gradients, 2 runs (13 atoms): 26 s (500 k-points) and 54 s (1,215 k-points) on 16 vCPUs (AMD EPYC).", "Our DFT code, r²SCAN single point (13 atoms, 500 k-points): 19 s on 16 vCPUs (AMD EPYC).", "Together these used 26 vCPU-minutes."]}}